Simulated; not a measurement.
{"formula": "KSb2Cl7", "space_group": "P-1", "property": "band gap", "method": {"name": "HSE06, without phonons or spin–orbit coupling, but for the values that name the coupling", "program": "dft"}, "notes": ["The change that spin–orbit coupling makes to the gap is from HSE06 made self-consistent with it.", "Coordinates of k are in the reciprocal axes of the conventional cell."], "values": {"band_gap_eV": 4.28, "gap_type": "indirect", "valence_top_at": "zone-boundary point k = (0.5, 0.5, 0.5)", "conduction_bottom_at": "zone-boundary point k = (0.5, 0, 0)", "least_direct_gap_eV": 4.35, "least_direct_gap_at": "zone-boundary point k = (0.5, 0.5, 0.5)", "band_gap_with_spin_orbit_eV": 4.18, "least_direct_gap_with_spin_orbit_eV": 4.27}, "structure": {"cell": {"a": 6.796, "b": 8.86, "c": 10.54, "alpha": 76.22, "beta": 74.95, "gamma": 72.85}, "sites": [["K", "2i", 0.0848, 0.1779, 0.1385], ["Sb", "2i", 0.2937, 0.6424, 0.1537], ["Sb", "2i", 0.4695, 0.2521, 0.5031], ["Cl", "2i", 0.0859, 0.2564, 0.81], ["Cl", "2i", 0.2534, 0.501, 0.9839], ["Cl", "2i", 0.2215, 0.3349, 0.3377], ["Cl", "2i", 0.2585, 0.8524, 0.3291], ["Cl", "2i", 0.2962, 0.9501, 0.6236], ["Cl", "2i", 0.3365, 0.8718, 0.9764], ["Cl", "2i", 0.3231, 0.565, 0.6362]], "relaxed_in": "r²SCAN+rVV10", "starting_structure": "a guess, made by putting other elements into another crystal's structure, and relaxing or resizing it with learned potentials"}, "ground_state": {"method": "r²SCAN+rVV10", "program": "dft", "energy_above_hull_meV_per_atom": 2, "band_gap_eV": 3.67, "band_gap_with_spin_orbit_eV": 3.57, "magnetic_order": "none"}, "notes_on_the_results": {"on_the_method": {"known_error": "In our tests on ten ionic halides to which it gave 4 to 6 eV, HSE06 was 1.1 to 2.6 eV narrower than the measured band gap."}}, "run_times": {"this_property": ["HSE06 single point with band energies (20 atoms, 12 k-points, bands at 8 k-points): 17 s on 16 vCPUs (AMD EPYC).", "HSE06 single point (20 atoms, 8 k-points): 16 s on 16 vCPUs (Intel Xeon).", "HSE06+SOC single point (20 atoms, 8 k-points): 1.8 min on 16 vCPUs (Intel Xeon).", "Together these used 37 vCPU-minutes."]}}